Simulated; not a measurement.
{"formula": "Ga2GeS", "space_group": "I-42d", "property": "surface energy and band edges", "of": {"face": "(1 0 1)", "termination": "half a plane of Ga, with S at 0.63 Å, Ga at 1.28 Å and Ge at 1.88 Å beneath it as cut"}, "method": {"name": "r²SCAN on a slab, with HSE06 for the band edges that are marked so", "program": "dft", "known_error": "In our tests on ten faces, ionisation energies were on average 0.4 eV off in HSE06 and 0.8 in r²SCAN, and up to 1.1 and 1.7 too low (MgO), and seven faces' affinities 0.3 and 0.4 eV off on average, and up to 0.9 and 1.2; the surface energy is untested."}, "notes": ["The band edges are the crystal's own, and leave out the face's states in the gap.", "The cut leaves half of one plane on each side, and a face that ends in a whole plane can have very different values.", "The cut breaks 8.5 Ga–S (2.45 Å) and 2.8 Ga–Ge (2.41 Å) bonds per nm², for the two new faces together.", "The slab is bare and stoichiometric. A learned potential (PET-OMat) chose its cut and starting positions, from which r²SCAN relaxed it, with its middle held. A reconstruction may have been missed.", "The remaining notes are on the crystal's structure and ground state.", "The gap in r²SCAN is typically 20 to 30% too narrow, by our tests."], "caution": "Some of these results are doubtful; see the notes after them.", "values": {"surface_energy_J_per_m2": 0.83, "ionisation_energy_eV": 5.03, "electron_affinity_eV": 3.84, "ionisation_energy_hse06_eV": 5.17, "electron_affinity_hse06_eV": 3.61, "gap_at_face_eV": 0.7, "filled_surface_states_above_valence_top_eV": 0.33, "empty_surface_states_below_conduction_bottom_eV": 0.15, "tensile_surface_stress_averaged_over_directions_N_per_m": 1.6, "outer_atoms_move_out_from_slab_middle_A": {"Ga": -0.47}}, "structure": {"cell": {"a": 5.582, "c": 11.331}, "sites": [["Ga", "8d", 0.2438, 0.25, 0.125], ["Ge", "4a", 0, 0, 0], ["S", "4b", 0, 0, 0.5]], "relaxed_in": "r²SCAN", "starting_structure": "a calculated one from the Alexandria database", "slab": {"atoms": 64, "thickness_A": 20.0, "surface_cell": {"a": 5.58, "b": 12.63, "gamma": 90.0}}}, "ground_state": {"method": "r²SCAN", "program": "dft", "energy_above_hull_meV_per_atom": 11, "magnetic_order": "none"}, "notes_on_the_results": {"notes": ["Relaxing forms new Ge–S bonds of 2.55 Å.", "It moves Ga atoms by up to 1.4 Å, so the values are of a face that has rearranged, and may no longer end as it was cut.", "Another cut of this face gives 0.78 J/m², as the mean of its two sides.", "Another cut of this face, which the learned potential puts about as low or lower, wasn't calculated to the end or failed a check."]}, "run_times": {"this_property": ["The learned potential PET-OMat, first guess at the structure, which DFT may not use (8 atoms): 8 s on 4 vCPUs (AMD EPYC).", "The learned potential PET-OMat, screening and relaxations of candidate slabs, 3 runs (at most 128 atoms): from 41 s (1 face) to 3.0 min (13 faces) on 16 vCPUs (Intel Xeon), summing to 4.4 min.", "r²SCAN relaxation in a fixed cell, 8 runs (cell with vacuum): from 18 s (24 atoms, 9 k-points, 5 steps) to 1.9 min (64 atoms, 8 k-points, 8 steps) on 16 vCPUs (AMD EPYC), summing to 7.1 min.", "r²SCAN single point, 10 runs: from 9 s (8 atoms, 63 k-points) to 96 s (8 atoms, 1,040 k-points) on 4 vCPUs (AMD EPYC), summing to 5.0 min.", "r²SCAN single point, 13 runs: from 19 s (32 atoms, 12 k-points, cell with vacuum) to 4.0 min (64 atoms, 48 k-points, cell with vacuum) on 16 vCPUs (AMD EPYC), summing to 12 min.", "r²SCAN single point with band energies, 4 runs (cell with vacuum): from 55 s (40 atoms, 9 k-points, bands at 20 k-points) to 2.2 min (64 atoms, 18 k-points, bands at 18 k-points) on 16 vCPUs (AMD EPYC), summing to 6.0 min.", "r²SCAN single point with band energies (8 atoms, 75 k-points, bands at 1 k-point): 6 s on 4 vCPUs (AMD EPYC).", "HSE06 single point with band energies (8 atoms, 75 k-points, bands at 3 k-points): 31 s on 16 vCPUs (Intel Xeon).", "HSE06 single point, 4 runs (cell with vacuum): from 3.1 min (24 atoms, 4 k-points) to 3.2 h (48 atoms, 6 k-points) on 16 vCPUs (AMD EPYC), summing to 4.0 h.", "Together these used 72 vCPU-hours.", "These runs were for 5 cuts of its faces together."]}}